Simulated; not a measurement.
{"formula": "MnPd3Zn", "space_group": "Cmcm", "property": "orbital make-up of the electronic states", "method": {"name": "r²SCAN, with Löwdin's projections of the states", "program": "our DFT code", "known_error": "In our tests on 61 crystals, our DFT code and VASP agreed within 0.05 eV on a centre and 1 point on a share nine times in ten, but another choice of orbitals often changes a share by 10 to 60% of itself, and typically moves a centre by 0.1 eV, or by 0.3 for an early metal's d and 0.7 for a metal's p."}, "notes": ["Our DFT code projects the states on free atoms' orbitals, made orthogonal by Löwdin's method, and our own script averages over energy, so counts and shares are approximate.", "A shell's centre is the mean energy of the middle 80% of its filled states, over all its element's atoms, and its marks are the means around their 10% and 90% points. Its count includes its share of the bonds, so a formally empty shell has one too.", "In our tests against measurement (in arXiv:1505.05245 and arXiv:2007.11150), r²SCAN put the d states of Zn and Cd 1.6 to 3.2 eV too high.", "Energies are from the Fermi level, and states are counted down to −12 eV, or −17 for Zn 3d. A shell may have gaps between its marks, so its centre is a mean and needn't be a level. Weight in a distant band can pull a mark far out, and the centre too.", "Densities of states are of both spins, and are converged to about 5%, except beside narrow peaks and in dips. Those at the Fermi level are averaged over about 0.1 eV, so beside a steep edge they take in its tail.", "The remaining notes are on the crystal's structure and ground state.", "r²SCAN can give a metal moments that are too large, or that the real one lacks, and can choose the wrong order."], "caution": "Some of these results are doubtful; see the notes after them.", "values": {"filled_shells": {"Mn 3d": {"electrons_per_atom": 5.5, "centre_eV": -3.2, "lower_mark_eV": -4.8, "upper_mark_eV": -1.4}, "Pd 4d": {"electrons_per_atom": 9.5, "centre_eV": -2.96, "lower_mark_eV": -4.8, "upper_mark_eV": -1.2}, "Zn 3d": {"electrons_per_atom": 10.0, "centre_eV": -7.27, "lower_mark_eV": -7.4, "upper_mark_eV": -6.6}}, "states_at_the_fermi_level_per_eV_per_atom": 0.27, "mean_states_per_eV_per_atom_in_ranges_from_the_fermi_level": {"−1.5 to 0 eV": 0.8, "−0.3 to 0 eV": 0.27, "0 to 0.3 eV": 0.29, "0 to 1.5 eV": 0.36}, "shares_at_the_fermi_level_percent": {"Pd 4d": 37, "Mn 3d": 12, "the rest": 50}, "states_at_the_fermi_level_per_eV_per_atom_of_its_element": {"Mn 3d": 0.16, "Pd 4d": 0.16, "Zn 3d": 0.006}}, "structure": {"cell": {"a": 4.084, "b": 17.469, "c": 4.061}, "sites": [["Mn", "4c", 0, 0.1505, 0.25], ["Pd", "4c", 0, 0.5556, 0.25], ["Pd", "4c", 0, 0.7503, 0.25], ["Pd", "4c", 0, 0.9434, 0.25], ["Zn", "4c", 0, 0.3495, 0.25]], "relaxed_in": "r²SCAN", "starting_structure": "a calculated one from the Alexandria database"}, "ground_state": {"method": "r²SCAN", "program": "our DFT code", "energy_above_hull_meV_per_atom": 31, "magnetic_order": "antiferromagnetic"}, "notes_on_the_results": {"notes": ["Within 1.5 eV of the Fermi level the density of states, per eV and atom and averaged over about 0.1 eV, is highest (1.45) at −1.45 eV. Within 1.5 eV of the Fermi level it is lowest (0.26) at −0.10 eV.", "The rest of the states lies in shells that aren't named, such as most elements' outer s, or in no orbital, as between the atoms. At the Fermi level it is so large that the named shells are a poor description. Most metals' empty p shells aren't projected on, so their neighbours' counts and shares take in part of that weight."]}, "run_times": {"this_property": ["Our DFT code, r²SCAN single point with density of states (10 atoms, 9×9×9 k-mesh, 4,624-point k-mesh for the density of states, spin-polarised): 3.0 min on 16 vCPUs (AMD EPYC)."]}}